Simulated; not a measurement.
{"formula": "BaTi6O12", "space_group": "P-1", "property": "magnetic ground state among collinear orders", "method": {"name": "r²SCAN+U (U = 1.4 eV on Ti)", "program": "dft", "known_error": "On oxides and halides with a U in our tests, it told rightly whether a magnet has a net moment or is an antiferromagnet in 158 of 184, missed measured ordered moments by 0.3 μB on average, and gave an order to 10 of 11 that really have none. Its competing phases and elements may have used one too. Put on one zero, their energies agreed within 0.13 meV per atom in nine of ten, but about one magnetic run in fifty ended in another state."}, "notes": ["The moments are spins alone, and a site's is that within a sphere whose radius is about 0.4 of its atom's shortest bond.", "A label such as Ti5 counts that element's sites, in the structure's order.", "A U can give moments to a compound with one d electron that really has none, as it does the metal SrVO₃, and VO₂, whose ions really pair.", "With a U, an order of the d orbitals can distort a crystal far more than it really does."], "caution": "Some of these results are doubtful; see the notes after them.", "structure": {"cell": {"a": 8.413, "b": 8.425, "c": 8.506, "alpha": 105.2, "beta": 107.41, "gamma": 115.56}, "sites": [["Ba", "2i", 0.2241, 0.2256, 0.0065], ["Ti", "2i", 0.0127, 0.5033, 0.1868], ["Ti", "2i", 0.1706, 0.9872, 0.4791], ["Ti", "2i", 0.1743, 0.3555, 0.5221], ["Ti", "2i", 0.3121, 0.8286, 0.8148], ["Ti", "2i", 0.3437, 0.8327, 0.1797], ["Ti", "2i", 0.4998, 0.6892, 0.5195], ["O", "2i", 0.127, 0.8254, 0.615], ["O", "2i", 0.1341, 0.1749, 0.6417], ["O", "2i", 0.1554, 0.8009, 0.2781], ["O", "2i", 0.1584, 0.8101, 0.9493], ["O", "2i", 0.1831, 0.5469, 0.7104], ["O", "2i", 0.1863, 0.1501, 0.3503], ["O", "2i", 0.189, 0.5467, 0.0515], ["O", "2i", 0.199, 0.4956, 0.3758], ["O", "2i", 0.4555, 0.1434, 0.6174], ["O", "2i", 0.464, 0.4985, 0.6431], ["O", "2i", 0.4857, 0.1269, 0.946], ["O", "2i", 0.4894, 0.1269, 0.2774]], "relaxed_in": "r²SCAN+U (U = 1.4 eV on Ti)", "starting_structure": "a calculated one from the Materials Project"}, "values": {"magnetic_order": "ferromagnetic", "kind_of_order_is_decided_in_this_method": true, "net_moment_μB_per_formula_unit": 2.0, "magnetisation_T": 0.1, "site_moments_μB": {"Ti5": 0.06, "Ti3": 0.05, "Ti6": 0.56, "Ti1": 0.57, "Ti2": 0.08, "Ti4": 0.06}, "list_of_orders": [{"order": "parallel spins", "energy_meV_per_magnetic_atom": 0}, {"order": "spins opposed in none of the Ti–Ti pairs at 2.85 Å, all at 3.12 Å, none at 3.59 Å and none at 4.54 Å", "energy_meV_per_magnetic_atom": 0.3}, {"order": "spins opposed in none of the Ti–Ti pairs at 2.85 Å, half at 3.12 Å, half at 3.59 Å and none at 4.54 Å", "energy_meV_per_magnetic_atom": 1.7}, {"order": "spins opposed in none of the Ti–Ti pairs at 2.85 Å, half at 3.12 Å, half at 3.59 Å and half at 4.54 Å", "energy_meV_per_magnetic_atom": 2.0}, {"order": "spins opposed in all of the Ti–Ti pairs at 2.85 Å, none at 3.12 Å, half at 3.59 Å and all at 4.54 Å", "energy_meV_per_magnetic_atom": 237}]}, "ground_state": {"method": "r²SCAN+U", "program": "dft", "energy_above_hull_meV_per_atom": 0}, "notes_on_the_results": {"notes": ["By their coarse meshes of k-points, the list's energies can be several meV off.", "The crystal's relaxation began in space group I4/m with 38 atoms in the primitive cell, and didn't keep that symmetry.", "This is the lowest state found from 32 collinear starts. The list's distances and energies, per magnetic atom, are from rougher runs with fewer k-points, on the structure relaxed from parallel spins. With the full k-points, and relaxed only where that promised a gain, the best other state lies 31 meV per magnetic atom higher. The list leaves out further states, from +2.0 up. In the list, the state at +237 is a metal. The atoms that count as magnetic here are 1/3 of the Ti.", "The electrons with a U may settle in several states, and this is the lowest that a search found in this cell. The orbitals with a U have less symmetry than the starting structure, and the atoms were free to follow."]}}